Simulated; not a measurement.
{"formula": "Ba3Lu2O6", "space_group": "I4/mmm", "property": "orbital make-up of the electronic states", "method": {"name": "r²SCAN, with Löwdin's projections of the states", "program": "our DFT code", "known_error": "In our tests on 61 crystals, our DFT code and VASP agreed within 0.05 eV on a centre and 1 point on a share nine times in ten, but another choice of orbitals often changes a share by 10 to 60% of itself, and typically moves a centre by 0.1 eV, or by 0.3 for an early metal's d and 0.7 for a metal's p."}, "notes": ["Our DFT code projects the states on free atoms' orbitals, made orthogonal by Löwdin's method, and our own script averages over energy, so counts and shares are approximate.", "A shell's centre is the mean energy of the middle 80% of its filled states, over all its element's atoms, and its marks are the means around their 10% and 90% points. Its count includes its share of the bonds, so a formally empty shell has one too.", "What a shell has below the lowest energy that is counted, as in the 2s bands of N, O and F, is left out, so its count can be short.", "Energies are from the valence-band top, and states are counted down to −12 eV, or −17 for Ba 5p. A shell may have gaps between its marks, so its centre is a mean and needn't be a level. Weight in a distant band can pull a mark far out, and the centre too.", "The shares of the highest filled and the lowest empty state are means over any states that are degenerate with them. Those within 0.3 eV can differ, since a flatter band nearby can outweigh that state.", "The rest of the states lies in shells that aren't named, such as most elements' outer s, or in no orbital, as between the atoms. Most metals' empty p shells aren't projected on, so their neighbours' counts and shares take in part of that weight.", "The empty d shell of Ba is projected on for the shares, and not for the counts.", "The d shells of Ba and Lu are wide enough to take in part of the neighbours' states, so their weight in the filled states can be too high.", "r²SCAN puts Lu's filled 4f levels too high, so their centre is too shallow, and their share of the highest filled states can be too high.", "These states are calculated without spin–orbit coupling, which would split Ba 5p and Lu 4f.", "The remaining notes are on the crystal's structure and ground state.", "The gap in r²SCAN is typically 20 to 30% too narrow, by our tests."], "structure": {"cell": {"a": 4.296, "c": 21.443}, "sites": [["Ba", "2a", 0, 0, 0], ["Ba", "4e", 0, 0, 0.1825], ["Lu", "4e", 0, 0, 0.3982], ["O", "4e", 0, 0, 0.3021], ["O", "8g", 0, 0.5, 0.0838]], "relaxed_in": "r²SCAN", "starting_structure": "a calculated one, made by putting other elements into a structure from the Materials Project or the Crystallography Open Database and relaxing it with the learned potential PET-OMat"}, "values": {"filled_shells": {"Ba 5p": {"electrons_per_atom": 5.9, "centre_eV": -11.12, "lower_mark_eV": -11.6, "upper_mark_eV": -10.0}, "Lu 5d": {"electrons_per_atom": 1.5, "centre_eV": -2.06, "lower_mark_eV": -5.8, "upper_mark_eV": -1.0}, "Lu 4f": {"electrons_per_atom": 14.0, "centre_eV": -1.61, "lower_mark_eV": -2.1, "upper_mark_eV": -0.9}, "O 2p": {"electrons_per_atom": 5.2, "centre_eV": -1.56, "lower_mark_eV": -2.6, "upper_mark_eV": -0.4}}, "shares_within_0.3_eV_of_the_valence_band_top_percent": {"O 2p": 76, "Lu 4f": 18, "Lu 5d": 2, "Ba 5d": 2, "the rest": 2}, "shares_within_0.3_eV_of_the_conduction_band_bottom_percent": {"Ba 5d": 59, "Lu 5d": 26, "O 2p": 10, "the rest": 5}, "shares_of_the_highest_filled_state_percent": {"O 2p": 73, "Lu 4f": 23, "Lu 5d": 2, "Ba 5d": 1, "the rest": 2}, "shares_of_the_lowest_empty_state_percent": {"Ba 5d": 61, "Lu 5d": 26, "O 2p": 9, "the rest": 4}}, "ground_state": {"method": "r²SCAN", "program": "our DFT code", "energy_above_hull_meV_per_atom": 16, "magnetic_order": "none"}, "notes_on_the_results": {"notes": ["The highest energy at which Ba 5p holds most of the states is −10.20 eV, and the next band begins 6.70 eV above that."]}, "run_times": {"this_property": ["Our DFT code, r²SCAN single point with density of states, 2 runs (11 atoms, 6×6×6 k-mesh, 13×13×13 k-mesh for the density of states): 16 to 20 s each on 16 vCPUs (AMD EPYC).", "Of these, the runs added for the analysis of the shells (methods run: r²SCAN) used 4.3 vCPU-minutes.", "Of these, the runs added for the analysis of the band edges (methods run: r²SCAN) used 5.3 vCPU-minutes.", "A calculation may also rest on runs that weren't added for it."]}}